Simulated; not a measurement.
{"formula": "RbVOCl4", "space_group": "C2", "property": "spin–orbit splittings at the band edges", "method": {"name": "r²SCAN with spin–orbit coupling", "program": "dft", "known_error": "In our tests on 11 semiconductors with no atom heavier than tellurium, r²SCAN's split-off energies were typically 5% under the measured ones (in Carrier and Wei, arXiv:cond-mat/0403409), while its gaps are usually too narrow, and its spin splittings have had only one test against measurement (Sakano et al., arXiv:1205.3005)."}, "notes": ["The bands, and so the gap, were made self-consistent with spin–orbit coupling, with no atom moved.", "Coordinates of k are in the reciprocal axes of the conventional cell.", "The remaining notes are on the crystal's structure and ground state.", "The gap of a halide in r²SCAN+rVV10 is typically 25 to 35% too narrow, by our tests."], "values": {"r²SCAN_gap_without_the_coupling_eV": 1.47, "r²SCAN_gap_with_the_coupling_eV": 1.47, "valence_top_at": "near k = (0.8, 0.01, −0.02)", "conduction_bottom_at": "zone-boundary point k = (1, 0, 0)", "valence_spin_splitting_meV": 1, "conduction_spin_splitting_meV": 0, "conduction_spin_splitting_coefficient_α_eV_Å": "under 0.05"}, "structure": {"cell": {"a": 11.141, "b": 4.623, "c": 6.92, "beta": 109.67}, "sites": [["Rb", "2a", 0, 0, 0], ["V", "2b", 0, 0.4011, 0.5], ["O", "2b", 0, 0.0619, 0.5], ["Cl", "4c", 0.1435, 0.5092, 0.3471], ["Cl", "4c", 0.1544, 0.5058, 0.8063]], "relaxed_in": "r²SCAN+rVV10", "starting_structure": "a calculated one from the Alexandria database"}, "ground_state": {"method": "r²SCAN+rVV10", "program": "dft", "energy_above_hull_meV_per_atom": 0, "magnetic_order": "none"}, "notes_on_the_results": {"notes": ["Without the coupling, neither edge is a threefold level that lies clear of the other bands, so no split-off energy is given.", "Spins at the valence edge: the band's two branches lie within 1 meV of each other. The edge lies 0.127 Å⁻¹ from the zone-boundary point k = (1, 0, 0), where time reversal makes them meet, and 2.6 meV higher than the band there. That is more than the splitting, so the edge has been moved by something else, and no linear coefficient describes it.", "Spins at the conduction edge: the band's two branches lie within 1 meV of each other. Near the zone-boundary point k = (1, 0, 0) they have no splitting that is linear in k, or one with a coefficient under 0.05 eV Å. The fit gives about 0.007, which is too small to be resolved here."]}, "run_times": {"this_property": ["r²SCAN single point, 2 runs (7 atoms): 9 s (60 k-points) and 18 s (240 k-points) on 4 vCPUs (Intel Xeon).", "r²SCAN single point with band energies, 2 runs (7 atoms, 60 k-points): 9 s (bands at 6 k-points) and 18 s (bands at 86 k-points) on 4 vCPUs (Intel Xeon).", "r²SCAN+SOC single point with band energies (7 atoms, 60 k-points, with a search for the band edges over many further k-points): 31 s on 16 vCPUs (Intel Xeon).", "Together these used 12 vCPU-minutes."]}}